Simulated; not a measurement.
{"material": "amorphous Zn₃₇In₃₅Si₂₈ oxide", "family": "amorphous oxide semiconductors", "design": {"base": "Zn", "second": "In", "second_percent": 35, "third": "Si", "third_percent": 28, "fourth": null, "fourth_percent": 0}, "nominal_atomic_percent": {"In": 14.26, "O": 59.27, "Si": 11.41, "Zn": 15.07}, "method": "One cell of this glass, which learned potentials quenched from the melt and DFT then relaxed. One cell's values scatter about the glass's. Springs kept the hot anions from pairing. So fast a quench leaves more disorder than a real glass has, and the composition may really crystallise or unmix. VASP then calculated the cells in r²SCAN+rVV10 at one k-point, without spin. A cell counts as relaxed if no force is over 0.15 eV/Å. A learned potential proposes how the ions follow a strain or a field, and directions in which it slides are pinned. That can leave one cell's modulus a fifth too high. The moduli are Voigt's averages, an upper bound. Neighbours are counted within 1.32 times the cation's usual distance to its three nearest anions, and their means are over the cations. The mean bond length averages each kind of bond's median. The formation energy is from the elements' crystals and molecules, whose runs had their own cutoff and k-meshes, with no correction. The electrons' responses are plain r²SCAN's. The spectrum is of independent electrons on a finer mesh, with the empty bands raised by HSE06's shift. Tauc's line is fitted where α is 30,000 to 200,000 per cm, and no gap is given where it ends well below the cells' lowest transitions. The index is at 633 nm, from ε∞ in a finite field, with that spectrum's dispersion.", "check_against_measurements": {"summary": "Against measurements on dense films and bulk glasses of oxides and oxynitrides, this method's mean error, and its root-mean-square error in a change, were: density 1% low and 5% (45 cases); Young's modulus 18% low and 21% (29 cases); index 1% high and 3% (34 cases); dielectric constant κ 3% low and 37% (76 cases); Tauc gap 13% low and 23% (31 cases, and 1 with no value). Over amorphous materials of all sorts, they were 1% high and 2% for 50 bond lengths, and 1% high and 13% for 53 coordination numbers. No formation energy or thermal conductivity was compared.", "properties": {"density": {"bar": "met", "least_change_taken_as_resolved": "12%"}, "Young's modulus": {"bar": "missed, with an error in a change of 21% (23% among films), against a bar of 11% and 64% for predicting no change", "least_change_taken_as_resolved": "26%"}, "refractive index": {"bar": "missed, with an error in a change of 4.1% among films, against a bar of 3.5% and 19% for predicting no change", "least_change_taken_as_resolved": "7%"}, "dielectric constant κ": {"bar": "missed, with an error in a change of 37% (45% among films), against a bar of 15% and 90% for predicting no change", "least_change_taken_as_resolved": "57%"}, "mean bond length": {"bar": "missed, with an error in a change of 2.7% among films, against a bar of 2% and 22% for predicting no change", "least_change_taken_as_resolved": "4%"}, "mean coordination number": {"bar": "missed, with an error in a change of 13% (15% among films), against a bar of 10% and 69% for predicting no change", "least_change_taken_as_resolved": "17%"}}}, "atoms_in_the_cell": {"In": 14, "O": 58, "Si": 11, "Zn": 15}, "density_g_per_cm3": 5.181, "youngs_modulus_gpa": 96.739, "mean_coordination": 4.675, "mean_bond_length_angstrom": 1.981, "formation_energy_ev_per_atom": -2.11, "bulk_modulus_gpa": 103.227, "shear_modulus_gpa": 35.994, "failures": [], "structure_from_the_learned_potential": {"cubic_cell_side_angstrom": 10.741, "positions_angstrom": {"In": [[9.953, 10.054, 0.06], [3.534, 3.077, 6.349], [4.239, 1.006, 3.783], [2.146, 1.267, 1.033], [1.16, 2.55, 8.748], [4.496, 2.518, 9.752], [2.576, 6.254, 4.086], [9.934, 2.725, 0.734], [9.747, 4.849, 3.607], [8.458, 5.804, 7.067], [3.16, 0.105, 7.963], [6.127, 1.024, 6.315], [1.835, 4.694, 1.073], [2.544, 7.963, 7.01]], "O": [[9.243, 6.249, 5.102], [5.516, 0.987, 10.705], [7.52, 0.456, 1.827], [10.699, 4.07, 7.632], [3.372, 8.191, 3.352], [2.968, 2.621, 4.206], [5.411, 2.169, 2.599], [4.486, 7.649, 5.993], [4.586, 6.165, 8.123], [2.551, 1.183, 9.736], [6.281, 6.633, 1.949], [4.067, 8.265, 0.87], [1.004, 2.776, 1.971], [9.982, 6.893, 7.943], [9.144, 8.332, 0.963], [8.381, 2.985, 9.976], [3.506, 5.31, 2.495], [3.367, 3.032, 0.779], [0.079, 9.087, 9.153], [3.086, 8.885, 8.928], [3.905, 5.157, 5.711], [6.334, 9.259, 0.489], [0.418, 6.522, 0.02], [5.785, 9.595, 8.459], [9.047, 3.064, 2.542], [10.178, 9.144, 6.51], [7.024, 4.543, 3.454], [1.956, 1.815, 6.979], [1.631, 8.695, 1.139], [8.056, 5.556, 9.398], [1.468, 6.898, 5.621], [0.815, 5.726, 2.786], [3.117, 3.921, 8.476], [10.41, 1.244, 9.981], [0.591, 0.496, 4.304], [0.143, 0.119, 1.765], [6.801, 4.379, 0.787], [7.907, 10.74, 9.995], [4.615, 1.553, 7.781], [5.447, 2.791, 5.529], [6.484, 5.832, 6.308], [3.217, 10.579, 2.193], [7.225, 1.009, 4.394], [10.006, 1.676, 6.982], [10.643, 3.455, 4.984], [2.098, 9.881, 6.531], [0.358, 8.656, 3.479], [3.449, 5.632, 10.518], [8.295, 8.74, 8.366], [6.594, 9.239, 3.424], [7.654, 0.488, 7.561], [8.773, 5.8, 1.86], [5.991, 3.803, 9.101], [2.034, 6.38, 8.461], [0.587, 3.905, 10.266], [9.061, 10.069, 3.573], [4.731, 10.537, 5.322], [8.404, 3.774, 6.416]], "Si": [[7.225, 5.323, 2.051], [6.687, 0.077, 0.455], [3.04, 8.935, 1.923], [10.647, 10.204, 3.271], [3.332, 5.486, 8.914], [7.274, 4.196, 9.949], [7.555, 10.546, 3.394], [9.869, 8.521, 7.954], [4.918, 6.173, 6.516], [7.305, 10.001, 8.566], [9.967, 3.22, 6.444]], "Zn": [[4.518, 6.434, 1.219], [8.889, 1.651, 8.644], [0.508, 0.214, 6.249], [4.952, 8.796, 4.483], [1.062, 2.333, 3.893], [7.245, 2.519, 2.949], [1.663, 7.988, 10.015], [4.189, 3.553, 2.559], [0.187, 7.468, 1.88], [4.782, 8.907, 9.938], [6.718, 4.138, 5.317], [9.156, 6.583, 10.708], [7.329, 8.249, 1.792], [0.312, 5.503, 8.976], [10.502, 7.725, 5.126]]}}, "structure_relaxed_by_dft": {"cubic_cell_side_angstrom": 10.703, "positions_angstrom": {"In": [[9.96, 10.006, 0.072], [3.526, 3.083, 6.325], [4.217, 1.004, 3.788], [2.127, 1.271, 1.015], [1.153, 2.508, 8.702], [4.475, 2.502, 9.717], [2.541, 6.22, 4.071], [9.902, 2.704, 0.739], [9.691, 4.835, 3.588], [8.422, 5.794, 7.041], [3.192, 0.089, 7.886], [6.128, 1.031, 6.303], [1.819, 4.688, 1.062], [2.505, 7.92, 6.977]], "O": [[9.178, 6.233, 5.073], [5.519, 0.98, 10.657], [7.517, 0.437, 1.83], [10.679, 4.066, 7.588], [3.322, 8.164, 3.342], [2.964, 2.637, 4.182], [5.397, 2.141, 2.589], [4.448, 7.635, 5.97], [4.589, 6.155, 8.108], [2.557, 1.153, 9.681], [6.242, 6.625, 1.967], [4.006, 8.257, 0.858], [0.997, 2.791, 1.964], [9.974, 6.854, 7.901], [9.131, 8.296, 0.965], [8.343, 2.969, 9.954], [3.483, 5.296, 2.492], [3.353, 3.024, 0.77], [0.092, 9.05, 9.11], [3.087, 8.853, 8.875], [3.881, 5.144, 5.708], [6.314, 9.202, 0.488], [0.445, 6.484, 0.033], [5.759, 9.565, 8.405], [9.008, 3.057, 2.531], [10.122, 9.119, 6.474], [6.996, 4.532, 3.442], [1.969, 1.801, 6.929], [1.578, 8.734, 1.112], [8.029, 5.54, 9.355], [1.432, 6.832, 5.611], [0.792, 5.712, 2.782], [3.109, 3.905, 8.446], [10.389, 1.231, 9.95], [0.593, 0.511, 4.305], [0.116, 0.159, 1.779], [6.744, 4.378, 0.768], [7.896, 10.673, 9.957], [4.63, 1.551, 7.757], [5.422, 2.774, 5.492], [6.464, 5.835, 6.271], [3.181, 10.566, 2.212], [7.237, 1.011, 4.405], [9.992, 1.672, 6.982], [10.588, 3.449, 4.957], [2.088, 9.831, 6.477], [0.397, 8.636, 3.475], [3.441, 5.623, 10.49], [8.261, 8.668, 8.332], [6.562, 9.206, 3.429], [7.665, 0.464, 7.521], [8.729, 5.778, 1.834], [5.965, 3.788, 9.035], [2.032, 6.357, 8.43], [0.585, 3.874, 10.216], [9.038, 9.993, 3.588], [4.714, 10.504, 5.334], [8.36, 3.749, 6.411]], "Si": [[7.179, 5.308, 2.038], [6.681, 0.06, 0.455], [2.989, 8.931, 1.923], [10.618, 10.178, 3.275], [3.333, 5.468, 8.888], [7.238, 4.181, 9.899], [7.542, 10.502, 3.403], [9.84, 8.479, 7.918], [4.899, 6.166, 6.499], [7.288, 9.945, 8.526], [9.928, 3.211, 6.422]], "Zn": [[4.49, 6.432, 1.23], [8.847, 1.647, 8.625], [0.501, 0.21, 6.237], [4.917, 8.769, 4.466], [1.061, 2.341, 3.88], [7.22, 2.504, 2.933], [1.686, 7.952, 9.974], [4.171, 3.536, 2.554], [0.176, 7.448, 1.882], [4.767, 8.884, 9.903], [6.686, 4.129, 5.295], [9.141, 6.549, 10.665], [7.327, 8.213, 1.807], [0.322, 5.467, 8.939], [10.451, 7.699, 5.098]]}}, "run_times": ["melt and quench on the learned potential PET-MAD-S 1.6 (with VASP's single points, to correct its pressure), 6 runs (96 to 101 atoms): 2,127 to 3,896 s each on 16 vCPUs (AMD EPYC, Intel Xeon).", "r²SCAN+rVV10 relaxation in VASP, 6 runs (96 to 101 atoms): 669 to 4,678 s each on 16 vCPUs (AMD EPYC, Intel Xeon).", "r²SCAN response to a field in VASP, 4 runs (98 to 101 atoms): 1,625 to 2,497 s each on 16 vCPUs (AMD EPYC).", "r²SCAN+rVV10 force constants in VASP, 4 runs (98 to 101 atoms): 1,320 to 2,092 s each on 16 vCPUs (AMD EPYC).", "r²SCAN+rVV10 elastic constants in VASP, 6 runs (96 to 101 atoms): 1,928 to 3,823 s each on 16 vCPUs (AMD EPYC).", "HSE06 levels in VASP, 4 runs (98 to 101 atoms): 185 to 373 s each on 16 vCPUs (AMD EPYC).", "r²SCAN optical spectrum in VASP, 4 runs (98 to 101 atoms): 1,553 to 2,194 s each on 16 vCPUs (AMD EPYC)."]}